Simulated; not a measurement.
{"formula": "KGaH4", "space_group": "P4_2/nmc", "property": "relaxed structure and formation energy", "method": {"name": "r²SCAN", "program": "dft", "known_error": "On compounds other than oxides and halides in our tests, it missed measured formation enthalpies by 0.06 eV per atom and volumes by 1.6% on average. Its competing phases and elements may have used any of our builds. Put on one zero, their energies agreed within 0.13 meV per atom in nine of ten, but about one magnetic run in fifty ended in another state."}, "notes": ["A learned potential took the relaxation's first steps, and DFT finished it. No distortion of lower symmetry was looked for, except any that an order of spins or orbitals brings, so the crystal may be unstable against one.", "The hull is built from a list of measured and predicted phases of these elements, in the same method. Most of those were relaxed by a learned potential and then loosely by DFT, which in a few left the potential's cell as it was.", "The formation energy leaves out zero-point energy, which matters with so much hydrogen.", "The formation energy is relative to bcc K, α-Ga and H₂ molecules.", "The gap in r²SCAN is typically 20 to 30% too narrow, by our tests."], "values": {"formation_energy_eV_per_atom": -0.242, "energy_above_hull_meV_per_atom": 12, "cohesive_energy_eV_per_atom": 2.41, "band_gap_eV": 4.97, "gap_is_direct": false, "least_direct_gap_eV": 5.03, "density_g_per_cm3": 2.01, "volume_Å3_per_atom": 15.55, "magnetic_order": "none", "dimensions_of_bonding": 3, "is_polar": false, "nearest_neighbours_Å": {"Ga–H": 1.58, "K–H": 2.9}, "neighbours": {"K": "12 H (4 at 2.90 and 8 at 3.02 Å)", "Ga": "4 H at 1.58 Å [GaH₄ tetrahedron]", "H": "1 Ga at 1.58 Å and 3 K (1 at 2.90 and 2 at 3.02 Å)"}, "shortest_distances_of_other_pairs_Å": {"K–Ga": 3.51}, "lowest_mixture_of_other_formulas": [{"formula": "KGaH2", "space_group": "Pnma", "share_of_atoms": 0.667, "formation_energy_eV_per_atom": -0.306, "structure_is_by_analogy": true}, {"formula": "H2", "share_of_atoms": 0.333}], "energy_above_that_mixture_meV_per_atom": -39}, "measured": ["Measured on KGaH4 (Pnma): volume 15.26 Å³/atom (diffraction)."], "structure": {"origin_choice": 2, "cell": {"a": 5.157, "c": 7.016}, "sites": [["K", "2a", 0.75, 0.25, 0.75], ["Ga", "2b", 0.75, 0.25, 0.25], ["H", "8g", 0.25, 0.0003, 0.6195]], "relaxed_in": "r²SCAN", "before_relaxation": {"source": "a calculated one from the Alexandria database", "space_group": "P4_2/nmc", "origin_choice": 2, "cell": {"a": 5.132, "c": 7.023}, "sites": [["K", "2a", 0.75, 0.25, 0.75], ["Ga", "2b", 0.75, 0.25, 0.25], ["H", "8g", 0.25, 0.0037, 0.6186]]}}, "notes_on_the_results": {"notes": ["The crystal lies 12 meV per atom above another structure of this formula, a measured one (COD 1534795) in space group Pnma. That structure has a formation energy of −0.255 eV per atom and 14.9 Å³ per atom, and is listed with 24 atoms in its primitive cell. On its own mesh of k-points, that structure's gap is 5.5 eV in r²SCAN.", "No moments survive from a start with parallel spins.", "The band gap is indirect, from Γ to a point near k = (0, 0, 0.35). The least direct gap lies at a point near k = (0, 0, 0.33). Here k is in the reciprocal axes of the conventional cell."]}, "run_times": {"relaxation_and_ground_state": ["The learned potential PET-MAD, first guess at the structure, which DFT may not use (12 atoms): 15 s on 4 vCPUs (AMD EPYC).", "r²SCAN single point, 2 runs (12 atoms): 8 s (64 k-points, spin-polarised) and 8 s (200 k-points) on 4 vCPUs (Intel Xeon).", "r²SCAN relaxation (12 atoms, 64 k-points, 5 steps): 8 s on 4 vCPUs (Intel Xeon).", "r²SCAN single point with band energies, 3 runs (12 atoms, 64 k-points): from 6 s (bands at 10 k-points) to 10 s (bands at 39 k-points) on 4 vCPUs (Intel Xeon), summing to 25 s.", "Together these used 4.3 vCPU-minutes."]}}